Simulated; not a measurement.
{"formula": "Li4SeO5", "space_group": "C2/c", "property": "point defect", "of": {"defect": "Cl on O's site", "site": ["O", "8f", 0.178, 0.3288, 0.6596]}, "method": {"name": "r²SCAN supercell at one k-point, searched from several starting structures in PBEsol, corrected for its size, and set against HSE06's band edges", "program": "VASP 6.6.1, with our DFT code for the band edges and the permittivity, and pydefect 0.10.1 for the correction"}, "notes": ["The remaining notes are on the crystal's structure and ground state.", "The gap in r²SCAN is typically 20 to 30% too narrow, by our tests."], "caution": "Some of these results are doubtful; see the notes after them.", "structure": {"cell": {"a": 8.692, "b": 5.725, "c": 7.797, "beta": 98.22}, "sites": [["Li", "8f", 0.1063, 0.1717, 0.4432], ["Li", "8f", 0.1984, 0.3354, 0.1464], ["Se", "4e", 0, 0.6714, 0.25], ["O", "4e", 0, 0.3711, 0.25], ["O", "8f", 0.0889, 0.1785, 0.9265], ["O", "8f", 0.178, 0.3288, 0.6596]], "relaxed_in": "r²SCAN", "starting_structure": "a calculated one from the Materials Project"}, "values": {"host_band_gap_eV": 4.81, "stable_charges": [1, 0, -1], "transition_levels": [{"charges": "+1/0", "above_valence_band_eV": 2.94, "below_conduction_band_eV": 1.87}, {"charges": "0/-1", "above_valence_band_eV": 3.53, "below_conduction_band_eV": 1.28}], "formation_energy_with_fermi_level_at_valence_band_top_eV": {"+1": 0.25, "0": 3.19, "-1": 6.71}, "formation_energy_with_fermi_level_in_mid_gap_eV": 2.65, "growth_for_these_energies": {"favours_the_defect": "most", "chemical_potentials_from_elements_at_0_K_eV": {"Cl": -1.68, "O": -1.1}, "in_equilibrium_with": ["solid LiCl from the Materials Project", "solid Li₂SeO₃ (structure by analogy)"]}, "unpaired_electrons": {"+1": 0, "0": 1, "-1": 0}, "capture_of_a_carrier": {"charge_before": 0, "captures": "hole", "zero_phonon_line_eV": 2.94, "relaxation_energy_eV": 1.64, "mean_phonon_energy_meV": 64, "huang_rhys_factor": 25.7, "classical_barrier_to_nonradiative_capture_eV": 0.26, "emission_peak_if_radiative_eV": 1.3, "emission_width_at_300_K_eV": 0.83}}, "ground_state": {"method": "r²SCAN", "program": "our DFT code", "energy_above_hull_meV_per_atom": 0, "magnetic_order": "none"}, "notes_on_the_results": {"notes": ["Charges from +1 to −1 were calculated, in a supercell of 80 atoms whose images lie 9.7 Å apart. There, at one mean-value k-point, away from Γ, VASP relaxed 13 defect structures with PBEsol, and then, with r²SCAN, the best at each charge that the defect held. A relaxation stops, often at its first step in the second functional, once it is predicted to gain under 4 meV more in the first or 8 meV in the second, and that gain is counted. One that runs out of steps may have up to 50 meV left. The size correction (after Kumagai and Oba) uses a static permittivity of 5.8 to 12.8 by axis. Of three sites it is on the one that is lowest at a charge of +1, by 0.66 and 0.71 eV in PBEsol. Its other charges were started only there, and on another site its levels may differ.", "Aligned by the mean electrostatic potential, HSE06's valence-band top lies 0.88 eV below r²SCAN's, and its conduction-band bottom 0.49 eV above r²SCAN's, whose gap is 3.44 eV with the supercell's settings. Unless it is said below, a deep level stays put while those edges move, so its depth changes by that edge's shift.", "At a charge of +1, it has 4 Li at 2.16 to 2.24 Å and 1 Se at 2.47 Å, where O had 1 Se at 1.79 Å and 4 Li at 1.93 to 2.14 Å, and lies 0.3 Å off the site. At a charge of 0, with one unpaired electron and 87% of the atoms' spin on three O and one Se, it has 4 Li at 2.09 to 2.25 Å and 1 Se at 2.55 Å, where O had 1 Se at 1.79 Å and 4 Li at 1.93 to 2.14 Å, and lies 0.5 Å off the site. At a charge of −1, it has 4 Li at 2.08 to 2.27 Å, where O had 1 Se at 1.79 Å and 4 Li at 1.93 to 2.14 Å (of which 1 Se is now 2.54 Å away), and lies 0.5 Å off the site.", "At a charge of 0 the defect can capture a hole from the valence-band top, which frees 2.94 eV. The atoms then move, by 2.2 amu^½ Å in mass-weighted distance, and give 1.64 eV to phonons, so the emission peaks at 1.30 eV. Of that relaxation, 0.41 eV is the correction for the cell's size, mostly for the ions' polarisation beyond it. The motion and its forces are only those within the cell. By the forces that set off that motion, the phonons' mean energy is 64 meV, and so the Huang–Rhys factor is 26. That makes the band 0.76 eV wide at half its height in the cold, and 0.83 eV at 300 K. The two states' parabolas cross 0.26 eV up, which is the classical barrier to capture without light. Any error in HSE06's gap passes into these energies. Stiff modes rule the phonons' mean energy, so the Huang–Rhys factor is a lower bound. The hole is taken from its band's edge, though by this method it first traps itself in this crystal, by 0.94 eV, which would lower the zero-phonon line by as much. In our tests in GaN, this method's emission peaks were 0.15 to 0.9 eV too low.", "Cl₂ and O₂ are taken as no richer than at 1000 K and 1 bar, and all else is at 0 K. The supercell's shape and volume were held, and the strain around this Cl reaches its images, so the formation energies may be too high or too low.", "Only the nearest neighbours are listed, so longer bonds may be left out. HSE06 often makes so wide a gap too narrow, by a few tenths of an eV or, in the widest, by over 2 eV, so levels may lie further from one edge or both than is given, and one just inside the true gap may be missed. The edges' error also passes into the formation energies of charged states, and of those with a shallow or localised carrier.", "The remaining notes are on the crystal's structure and ground state.", "Learned potentials relaxed some other structures of this formula and put them higher, and DFT didn't calculate them, so one may still be lower."], "on_the_method": {"known_error": "Twenty donors' levels were 0.15 eV from measured ones on average, but the seven deeper than 0.1 eV were 0.4 off and the worst 1.4; formation energies were 0.5 eV off for Schottky and Frenkel pairs, nearly all in halides, and a like calculation of neutral oxygen vacancies was 0.8 eV off."}}, "run_times": {"this_property": ["Our DFT code, r²SCAN single point (20 atoms, 48 k-points): 14 s on 4 vCPUs (Intel Xeon Platinum 8175M).", "Our DFT code, HSE06 single point with band energies (20 atoms, 30 k-points, bands at 2 k-points): 23 s on 16 vCPUs (AMD EPYC).", "Our DFT code, r²SCAN single point with band energies (20 atoms, 108 k-points, bands at 4 k-points): 7 s on 4 vCPUs (AMD EPYC).", "Our DFT code, r²SCAN DFPT Γ-point phonons, permittivity and Born charges with their ground state (20 atoms, 48 k-points, further k-points of its own for the field's response): 25 s on 16 vCPUs (AMD EPYC).", "pydefect, finite-size charge corrections, 14 runs: 2 to 3 s each on 4 vCPUs (AMD EPYC), summing to 36 s.", "Its runs, timed or not, include those on the perfect crystal, and any on an element, but not those behind its hull of competing phases."]}}